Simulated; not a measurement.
{"formula": "Zr5Co4Pt", "space_group": "P4/mmm", "property": "Bader charges", "method": {"name": "r²SCAN, with Bader's analysis of the density", "program": "our DFT code", "known_error": "In our tests on over 100 crystals, our DFT code's and VASP's mean charges of an element differed by 0.01 e in the median, and by about 0.3 e at most, in perchlorates, where our DFT code's match a calculation with all the electrons."}, "notes": ["Sites are numbered by element in the order of the structure's list, and are given only where an element's atoms differ by 0.05 e or more.", "A Bader charge is not an oxidation state: in a salt it's usually smaller, and in an alloy it also counts how the atoms share the space.", "Our own script averages the atoms' charges, and gives any maximum of the density on a bond between two like atoms of a non-metal or metalloid to those atoms.", "Electrons between the atoms, as in an electride, count as an atom's unless the density has a maximum there.", "The values leave out spin–orbit coupling.", "The remaining notes are on the crystal's structure and ground state.", "r²SCAN puts the magnetic metals Cr, Fe and Co too low in energy beside many of their compounds, so one that has been made can seem unstable, most of all where that element is among its competing phases.", "r²SCAN can give a metal moments that are too large, or that the real one lacks, and can choose the wrong order."], "caution": "The crystal's structure or ground state is in some doubt; see the notes after the results.", "structure": {"cell": {"a": 3.239, "c": 16.203}, "sites": [["Zr", "1a", 0, 0, 0], ["Zr", "2g", 0, 0, 0.1963], ["Zr", "2g", 0, 0, 0.3931], ["Co", "2h", 0.5, 0.5, 0.0981], ["Co", "2h", 0.5, 0.5, 0.295], ["Pt", "1d", 0.5, 0.5, 0.5]], "relaxed_in": "r²SCAN", "starting_structure": "a guess, made by putting other elements into a known structure and scaling its cell"}, "values": {"mean_charges_e": {"Zr": 1.41, "Co": -1.32, "Pt": -1.76}, "charges_of_unlike_sites_e": {"Zr1": 1.35, "Zr2": 1.35, "Zr3": 1.51, "Co1": -1.36, "Co2": -1.29}, "mean_basin_volumes_Å3": {"Zr": 14.3, "Co": 18.7, "Pt": 23.7}}, "ground_state": {"method": "r²SCAN", "program": "our DFT code", "energy_above_hull_meV_per_atom": 45, "magnetic_order": "antiferromagnetic", "kind_of_order_is_decided_in_this_method": false}, "notes_on_the_results": {"notes": ["The remaining notes are on the crystal's structure and ground state.", "The magnetic order is undecided, since the lowest states are too close to rank with confidence."]}, "run_times": {"this_property": ["Our DFT code, r²SCAN single point with Bader charges (20 atoms, 242 k-points, spin-polarised): 93 s on 16 vCPUs (Intel Xeon)."]}}